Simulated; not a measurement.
{"formula": "MnHfSe4", "space_group": "P2/m", "property": "plasma frequency and Fermi velocity", "method": {"name": "r²SCAN+rVV10", "program": "The DFT code and BoltzTraP2 26.3.1", "known_error": "In our tests on 28 metals, its plasma frequencies missed the measured ones by 13% in the median and were mostly too high, most of all in the magnets Fe and FeSn, at 1.7 and 2.6 times the measured."}, "notes": ["BoltzTraP2 interpolated the bands from 1482 irreducible k-points. The sums over the Fermi surface are at 300 K, without spin–orbit coupling. The plasma frequency is Drude's, unscreened. All electrons are taken to have one mean free path λ, which isn't calculated. Correlations that make electrons heavier are left out.", "These are the figures of the magnetic order that is given, and can change much with that order.", "The remaining notes are on the crystal's structure and ground state.", "r²SCAN+rVV10 can give a metal moments that are too large, or that the real one lacks, and can choose the wrong order."], "caution": "Some of these results are doubtful; see the notes after them.", "values": {"plasma_frequency_eV": 0.29, "rms_fermi_velocity_1e5_m_per_s": 1.78, "resistivity_times_mean_free_path_1e-16_ohm_m2": null, "lowest_plasma_frequency_eV": 0.12, "highest_plasma_frequency_eV": 0.38, "resistivity_times_mean_free_path_along_best_axis_1e-16_ohm_m2": 746, "resistivity_times_mean_free_path_along_worst_axis_1e-16_ohm_m2": null}, "structure": {"cell": {"a": 6.256, "b": 3.669, "c": 6.072, "beta": 90.54}, "sites": [["Mn", "1a", 0, 0, 0], ["Hf", "1e", 0.5, 0.5, 0], ["Se", "2m", 0.3185, 0, 0.7443], ["Se", "2n", 0.1489, 0.5, 0.2397]], "relaxed_in": "r²SCAN+rVV10", "starting_structure": "a calculated one from the Alexandria database"}, "ground_state": {"method": "r²SCAN+rVV10", "program": "dft", "energy_above_hull_meV_per_atom": 55, "magnetic_order": "antiferromagnetic", "kind_of_order_is_decided_in_this_method": false}, "notes_on_the_results": {"notes": ["The plasma frequency is 0.38 eV at 4° from a, 0.29 along b and 0.12 at 4° from the normal to the ab plane, with a root mean square of 0.29. On their own k-mesh, these sums have 0.023 states per eV and atom at the Fermi level.", "The resistivity times λ is 746 × 10⁻¹⁶ Ω m² at 3° from a, 1100 along b and 4800 at 3° from the normal to the ab plane, with a harmonic mean of 1200. A product of over 999 isn't given as a value, since it is only rough, and the k-mesh's noise can make it far too low.", "A plasma frequency under 0.2 eV may be mostly the k-mesh's noise.", "In this method it has few carriers, whose number rests on a slight overlap of the bands, so these figures are only rough.", "The remaining notes are on the crystal's structure and ground state.", "The magnetic order is undecided, since the lowest states are too close to rank with confidence.", "The ground state's bands, in r²SCAN+rVV10, touch or overlap only slightly, and that functional can close a real gap.", "Spin–orbit coupling takes the ground state's density of states at the Fermi level from 0.04 to 0.16 per eV per atom."]}, "run_times": {"this_property": ["r²SCAN+rVV10 single point with band energies, 9 runs (12 atoms, 324 k-points, spin-polarised): from 40 s (bands at 82 k-points) to 99 s (bands at 494 k-points) on 16 vCPUs (AMD EPYC), summing to 10 min.", "BoltzTraP2, band interpolation and Boltzmann transport, 4 runs (12 atoms): from 3 s (10 bands, 82 irreducible k-points) to 14 s (12 bands, 1,482 irreducible k-points) on 4 vCPUs (AMD EPYC), summing to 25 s.", "Together these used 2.8 vCPU-hours."]}}